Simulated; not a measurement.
{"property": "adsorption energy", "adsorbate": "SiCl4", "adsorbate_name": "silicon tetrachloride", "adsorbate_formula": "Cl4Si", "surface": "a free monolayer of MoS₂", "series": ["Adsorption of the chlorosilanes on a free monolayer of MoS₂, changing the number of Cl", "Adsorption of the methylchlorosilanes on a free monolayer of MoS₂, changing the number of Cl", "Adsorption of the compounds SiX4 on a free monolayer of MoS₂, changing the ligands", "Adsorption of the compounds MCl4 on a free monolayer of MoS₂, changing the central atom M", "Adsorption of SiCl4 on layered materials, changing the material"], "definition": "The energy of the slab with one adsorbate, less those of the relaxed clean slab and the free adsorbate, so that a negative one means binding. It has no zero-point, thermal or spin–orbit term.", "method": "Plane-wave PAW DFT, with a dipole correction and Gaussian smearing of 0.01 eV, extrapolated to none. r²SCAN+rVV10 relaxed the slabs at a cutoff of 570 eV with a shifted 2×2 mesh. rev-vdW-DF2, RPBE-D3, HSE06-D3 and ωB97M-V are self-consistent single points on those structures, at 510 eV (570 for ωB97M-V). D3 is the dftd3 library's, with zero damping for RPBE and Becke–Johnson damping for HSE06. The free adsorbate is in a box, at Γ. The DFT code's cutoffs are the middle of a smooth edge, and its single points have its search for lower electronic states. The slab's runs have no spin, and that with the adsorbate was tested for a magnetic state.", "slab": "The sheet has the bulk crystal's lattice, and one atom is held so that it can't drift. Its cell has 32 S and 16 Mo, and one adsorbate on one side, which is 0.72 per nm².", "search": "The learned potential PET-MAD with D3 and another learned potential proposed poses from 208 starts and 72 further moves. DFT took a few steps in 9 trials, and went on to relax 4. The search was for the whole molecule, and didn't look for its reactions, whose products may lie much lower. Starts were put in contact, so a barrier may lie between the gas and a structure here.", "known_errors": "Against 9 measured energies of hydrocarbons, N₂ and CO on graphite or graphene, r²SCAN+rVV10 passed our check. It missed them by 0.01 eV on average (3% of their mean), and changes between like cases by 0.02 eV (7%). The other methods' errors in the energies were 6% in rev-vdW-DF2 and 6% in RPBE-D3. None of those adsorbates had Cl or Si, so this case counts as unchecked. In 76 adsorptions of molecules on silicon and, less often, its oxide and nitride, mostly weak ones, the mean differences from our values corrected to CCSD(T) were 8% (0.05 eV) for r²SCAN+rVV10, 10% for rev-vdW-DF2, 12% for ωB97M-V, 15% for RPBE-D3 and 17% for HSE06-D3. In 70 random cases, two searches that were at least as thorough as this one differed by over 0.05 eV in five (by up to 1.2 eV, or about 50%), and in a sixth only one of them found a minimum with the molecule whole. So a lower structure is missed in a few per cent or more. In 25 cases, 1.3 to 2 times the area moved the energy by 0.02 eV on average (1%), and 0.19 at most. In 27 cases on nine crystalline faces, a slab half as thick again moved it by 0.01 eV on average (1%) and 0.08 at most, but on rutile TiO₂(110) the thickness moved it by up to 0.3 eV (12%).", "adsorption_energy_eV": {"r²SCAN+rVV10": -0.38, "rev-vdW-DF2": -0.37, "RPBE-D3": -0.42, "HSE06-D3": -0.62, "ωB97M-V": -0.47}, "agreement": "The 5 functionals agree on the sign. They span 0.25 eV, or 66% of r²SCAN+rVV10's value.", "in_r²SCAN+rVV10": {"geometry": {"about": "A bond here is a distance within 0.4 Å of the sum of two covalent radii, or 0.3 Å with H.", "binding": "No atom of it is within bonding distance of the surface, and it has no ordinary hydrogen bond.", "pair_that_comes_nearest_to_a_bond_ang": {"adsorbate Cl to surface S": 3.64}, "height_of_its_lowest_Cl_over_the_outermost_S_ang": 3.24, "its_most_changed_bonds_free_and_adsorbed_ang": {"Si–Cl": [[2.022, 2.024], [2.022, 2.023], [2.022, 2.023], [2.022, 2.021]]}, "largest_move_in_the_slab_but_for_H_ang": {"S": 0.01}, "shortest_distance_to_its_periodic_images_ang": 9.39}, "parts_of_the_energy_eV": {"straining_the_slab": 0.0, "straining_the_adsorbate": 0.0, "joining_the_two_in_those_shapes": -0.38}, "rVV10's_term_within_the_whole_eV": -0.3, "bader_charges_e": {"net_on_the_adsorbate's_atoms": 0.0}, "dipole_of_the_free_adsorbate_debye": 0.0, "shift_of_the_vacuum_level_on_adsorption_eV": -0.05, "vibrations": {"about": "Harmonic and unscaled. The slab is fixed. Modes against the surface are rough, and those under 100 cm⁻¹ aren't listed.", "free_per_cm": [614, 611, 611, 416, 218, 218, 218, 145, 145], "adsorbed_per_cm": [614, 604, 604, 415, 218, 218, 217, 147, 147], "change_of_zero_point_energy_on_adsorption_eV": 0.01}, "structure": {"about": "In Å, from the slab's nearest atom, with z along the outward normal.", "cell_ang": [[12.693, 0.0, 0.0], [-6.346, 10.992, 0.0], [0.0, 0.0, 24.0]], "adsorbate": ["Si -3.10 1.75 3.94", "Cl -1.45 0.81 3.24", "Cl -3.11 3.66 3.28", "Cl -4.75 0.79 3.27", "Cl -3.08 1.73 5.96"], "nearest_atoms_of_the_slab": ["S 0.00 0.00 0.00", "S -3.17 0.00 0.00", "S -6.35 0.00 0.00", "S -1.59 2.75 0.00", "S -3.17 5.50 0.00", "S -4.76 2.75 0.00", "Mo -1.59 0.92 -1.55", "S -1.59 -2.75 0.00", "S -4.76 -2.75 0.01", "Mo -4.76 0.92 -1.55"]}}, "orbital_levels_from_the_vacuum_eV": {"about": "A thin slab's edges differ from a thick crystal's, and may be those of either face. An empty level within 1.2 eV of the vacuum is left out.", "r²SCAN+rVV10": {"clean_slab_over_the_whole_zone": {"highest_filled": -6.16, "lowest_empty": -4.4}, "free_adsorbate": {"highest_filled": -8.47, "lowest_empty": -1.39}, "clean_slab_on_the_mesh": {"highest_filled": -6.19, "lowest_empty": -4.34}, "with_the_adsorbate_on_the_mesh": {"highest_filled": -6.13, "lowest_empty": -4.29, "shares_of_those_on_the_adsorbate": [0.01, 0.0]}}, "HSE06": {"clean_slab_over_the_whole_zone": {"highest_filled": -6.38, "lowest_empty": -4.23}, "free_adsorbate": {"highest_filled": -9.15, "lowest_empty": -1.26}, "clean_slab_on_the_mesh": {"highest_filled": -6.44, "lowest_empty": -4.16}, "with_the_adsorbate_on_the_mesh": {"highest_filled": -6.4, "lowest_empty": -4.13, "shares_of_those_on_the_adsorbate": [0.0, 0.0]}}}, "runs_below": "They are those on the slab with its adsorbate, and any that ran out of memory. The references' had like inputs, and are left out with their warnings. The first steps were stopped after six on purpose, which the DFT code can call a failure.", "run_times": ["relaxations with a learned potential, and not DFT, 2 runs (53 atoms): 1 to 16 s each on one shared H100.", "anneals by molecular dynamics, and relaxations with a learned potential, and not DFT (53 atoms): 25 s on one shared H100.", "search for poses with the learned potential PET-MAD-S 1.6.0 and D3 (53 atoms): 328 s on 16 vCPUs (AMD EPYC).", "r²SCAN+rVV10 first steps from several poses in the DFT code, 3 runs (53 atoms): 87 to 335 s each on 8 vCPUs (AMD EPYC).", "r²SCAN+rVV10 relaxation, 3 runs (53 atoms): 31 to 33 s each on 8 vCPUs (AMD EPYC).", "r²SCAN+rVV10 forces at displaced structures, for vibrations, in the DFT code (53 atoms): 834 s on 8 vCPUs (AMD EPYC).", "r²SCAN+rVV10 single point, 2 runs (53 atoms): 443 to 460 s each on 8 vCPUs (AMD EPYC).", "rev-vdW-DF2 and RPBE single points (53 atoms): 36 s on 8 vCPUs (AMD EPYC).", "HSE06 single point (53 atoms): 17 s on one H200.", "ωB97M-V single point (53 atoms): 38 s on one H200."]}